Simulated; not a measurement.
{"formula": "Ca2AgZn", "space_group": "P4/mmm", "property": "orbital make-up of the electronic states", "method": {"name": "r²SCAN, with Löwdin's projections of the states", "program": "our DFT code", "known_error": "In our tests on 61 crystals, our DFT code and VASP agreed within 0.05 eV on a centre and 1 point on a share nine times in ten, but another choice of orbitals often changes a share by 10 to 60% of itself, and typically moves a centre by 0.1 eV, or by 0.3 for an early metal's d and 0.7 for a metal's p."}, "notes": ["Our DFT code projects the states on free atoms' orbitals, made orthogonal by Löwdin's method, and our own script averages over energy, so counts and shares are approximate.", "A shell's centre is the mean energy of the middle 80% of its filled states, over all its element's atoms, and its marks are the means around their 10% and 90% points. Its count includes its share of the bonds, so a formally empty shell has one too.", "In our tests against measurement (in arXiv:1505.05245 and arXiv:2007.11150), r²SCAN put the d states of Zn and Cd 1.6 to 3.2 eV too high.", "Energies are from the Fermi level, and states are counted down to −12 eV, or −17 for Zn 3d. A shell may have gaps between its marks, so its centre is a mean and needn't be a level. Weight in a distant band can pull a mark far out, and the centre too.", "Densities of states are of both spins, and are converged to about 5%, except beside narrow peaks and in dips. Those at the Fermi level are averaged over about 0.1 eV, so beside a steep edge they take in its tail.", "The empty d shell of Ca is projected on for the shares, and not for the counts.", "The d shell of Ca is wide enough to take in part of the neighbours' states, so its weight at the Fermi level can be too high."], "caution": "Some of these results are doubtful; see the notes after them.", "values": {"filled_shells": {"Ag 4d": {"electrons_per_atom": 9.9, "centre_eV": -4.96, "lower_mark_eV": -5.2, "upper_mark_eV": -4.7}, "Zn 3d": {"electrons_per_atom": 10.0, "centre_eV": -7.2, "lower_mark_eV": -7.2, "upper_mark_eV": -7.1}}, "states_at_the_fermi_level_per_eV_per_atom": 0.71, "mean_states_per_eV_per_atom_in_ranges_from_the_fermi_level": {"−1.5 to 0 eV": 0.46, "−0.3 to 0 eV": 0.82, "0 to 0.3 eV": 0.64, "0 to 1.5 eV": 0.54}, "shares_at_the_fermi_level_percent": {"Ca 3d": 50, "Ag 4d": 1, "the rest": 48}, "states_at_the_fermi_level_per_eV_per_atom_of_its_element": {"Ca 3d": 0.72, "Ag 4d": 0.033, "Zn 3d": 0.006}}, "structure": {"cell": {"a": 5.195, "c": 3.662}, "sites": [["Ca", "2e", 0, 0.5, 0.5], ["Ag", "1a", 0, 0, 0], ["Zn", "1c", 0.5, 0.5, 0]], "relaxed_in": "r²SCAN", "starting_structure": "a calculated one from the Alexandria database"}, "ground_state": {"method": "r²SCAN", "program": "our DFT code", "energy_above_hull_meV_per_atom": 41, "magnetic_order": "none"}, "notes_on_the_results": {"notes": ["Within 1.5 eV of the Fermi level the density of states, per eV and atom and averaged over about 0.1 eV, is highest (0.85) at −0.20 eV. It stays above half of that from −0.58 to +0.88 eV. Within 1.5 eV of the Fermi level it is lowest (0.20) at the lower end of that range.", "The rest of the states lies in shells that aren't named, such as most elements' outer s, or in no orbital, as between the atoms. At the Fermi level it is so large that the named shells are a poor description. Most metals' empty p shells aren't projected on, so their neighbours' counts and shares take in part of that weight.", "The remaining notes are on the crystal's structure and ground state.", "Another structure of this formula, one from OQMD in space group Amm2, lies 29 meV per atom below the crystal."]}, "run_times": {"this_property": ["Our DFT code, r²SCAN single point with density of states, 2 runs (4 atoms, 490 k-points, 3,042-point k-mesh for the density of states): 46 to 47 s each on 4 vCPUs (Intel Xeon).", "Of these, the runs added for the analysis of the shells (methods run: r²SCAN) used 3.1 vCPU-minutes.", "Of these, the runs added for the analysis of the Fermi level (methods run: r²SCAN) used 3.1 vCPU-minutes.", "A calculation may also rest on runs that weren't added for it."]}}